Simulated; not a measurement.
{"formula": "MgFe3(PO4)3", "space_group": "P1", "property": "magnetic ground state among collinear orders", "method": {"name": "r²SCAN+U (U = 2.5 eV on Fe)", "program": "dft", "known_error": "On oxides and halides with a U in our tests, it told rightly whether a magnet has a net moment or is an antiferromagnet in 158 of 184, missed measured ordered moments by 0.3 μB on average, and gave an order to 10 of 11 that really have none. Its competing phases and elements may have used any of our builds. Put on one zero, their energies agreed within 0.13 meV per atom in nine of ten, but about one magnetic run in fifty ended in another state."}, "notes": ["The moments are spins alone, and a site's is that within a sphere whose radius is about 0.4 of its atom's shortest bond.", "A label such as Fe1 counts that element's sites, in the structure's order.", "In our tests on oxides, the gap in r²SCAN with a U missed measured ones by 0.5 eV on average, and was about as often too wide as too narrow."], "caution": "Some of these results are doubtful; see the notes after them.", "values": {"magnetic_order": "antiferromagnetic", "kind_of_order_is_decided_in_this_method": true, "net_moment_μB_per_formula_unit": 0.0, "site_moments_μB": {"Fe1": [3.81, -3.81], "Fe2": [3.35, -3.35], "Fe3": [3.43, -3.43], "O1": [0.03, -0.03], "O3": [0.09, -0.09], "O4": [0.14, -0.14], "O10": [0.08, -0.08], "O11": [0.14, -0.14], "O12": [0.03, -0.03]}, "list_of_orders": [{"order": "the ground state's order (spins opposed in all of the Fe2–Fe3 pairs at 3.60 Å, all at 4.01 Å, all of the Fe1–Fe2 pairs at 4.20 Å, all at 4.61 Å and all of the Fe1–Fe3 pairs at 5.02 Å)", "energy_meV_per_magnetic_atom": -9.4}, {"order": "spins opposed in all of the Fe2–Fe3 pairs at 3.60 Å, all at 4.01 Å, none of the Fe1–Fe2 pairs at 4.20 Å, all at 4.61 Å and all of the Fe1–Fe3 pairs at 5.02 Å", "energy_meV_per_magnetic_atom": -8.0}, {"order": "spins opposed in all of the Fe2–Fe3 pairs at 3.60 Å, all at 4.01 Å, all of the Fe1–Fe2 pairs at 4.20 Å, none at 4.61 Å and all of the Fe1–Fe3 pairs at 5.02 Å", "energy_meV_per_magnetic_atom": -8.0}, {"order": "parallel spins", "energy_meV_per_magnetic_atom": 0}]}, "structure": {"cell": {"a": 5.348, "b": 5.312, "c": 10.652, "alpha": 88.58, "beta": 86.56, "gamma": 59.49}, "sites": [["Mg", "1a", -0.028, -0.0059, 0.0699], ["Fe", "1a", -0.0058, 0.5391, 0.3363], ["Fe", "1a", 0.5027, -0.0348, 0.6663], ["Fe", "1a", 0.5063, 0.5059, -0.0793], ["P", "1a", 0.4729, 0.0077, 0.1519], ["P", "1a", 0.4637, 0.5193, 0.5031], ["P", "1a", 1.0212, 0.4855, 0.8663], ["O", "1a", 0.0634, 0.7188, 0.9301], ["O", "1a", 0.3179, 0.2852, 0.8009], ["O", "1a", 0.2123, 0.1818, 0.2456], ["O", "1a", 0.2603, 0.6302, 0.3906], ["O", "1a", 0.3994, 0.8049, 0.085], ["O", "1a", 0.3275, 0.738, 0.6108], ["O", "1a", 0.5293, 0.2124, 0.5349], ["O", "1a", 0.5331, 0.2051, 0.0648], ["O", "1a", 0.7537, 0.6272, 0.7859], ["O", "1a", 0.7748, 0.8312, 0.2137], ["O", "1a", 0.7505, 0.5095, 0.4561], ["O", "1a", 0.9362, 0.3226, 0.9661]], "relaxed_in": "r²SCAN+U (U = 2.5 eV on Fe)", "starting_structure": "a calculated one from the Materials Project"}, "ground_state": {"method": "r²SCAN+U", "program": "dft", "energy_above_hull_meV_per_atom": 89}, "notes_on_the_results": {"notes": ["By their coarse meshes of k-points, the list's energies can be several meV off.", "The crystal's relaxation moved far from the starting structure.", "Spins are opposed in all of the Fe2–Fe3 pairs at 3.60 Å and in all at 4.01 Å. The spins form alternating (001) layers, 2.7 to 4.4 Å apart.", "This is the lowest state found from 38 collinear starts. The list's distances and energies, per Fe, are from rougher runs with fewer k-points, on the structure relaxed from parallel spins. With the full k-points, and relaxed only where that promised a gain, this state lies 9.4 meV per Fe below parallel spins. Relaxing this order promised next to no gain, so its structure is the one to which the parallel start relaxed. The list leaves out further states, from −7.7 up.", "The electrons with a U may settle in several states, and this is the lowest that a search found in this cell."]}}